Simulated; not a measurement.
{"series": "Selective deposition: a molecule's loss from a layer of EtOH [ethanol] on each surface, by heat", "what_changes": "the surface", "about": "These values are gathered from the members' own records, and the series may have further members that aren't given here. A pair of members is compared in the methods that have both. The methods disagree on it if two put it in opposite orders, each by more than any stated margin, and it's otherwise too close to tell if one is within that margin. Signs are counted likewise. A percentage is null where the mean size is within the margin. Agreement between methods doesn't show that they're right.", "quantities": [{"quantity": "the energy of the fastest reaction's top, from the reactants, in eV", "methods_and_checks": ["Each member is the first loss from one small, full layer, of a molecule from its better-held half (or of the nearest pairs, for a disulfide). A molecule's going back as it came is left out of the losses by heat. Which sorts were searched depends on what lies near those molecules, such as a proton of the face's, so a difference between members may be their packings' doing. A lower path, or another reaction altogether, may exist. Plane-wave PAW DFT on slabs in the DFT code. Learned potentials proposed the structures, r²SCAN+rVV10 converged them, and any other method is a single point on those. Energies have no zero-point terms. The fastest of the searched reactions is taken for each member, by transition-state theory at 250 °C and 10 Pa, so its sort can change along the series. No rate can exceed the gas's collisions with a site. A star marks what is bound to the surface, and an amorphous face is one small patch, whose sites may not be typical. A product can fall back until its by-product leaves, or until a further step uses it up, which is assumed to take a second. An H atom that splits off an arriving molecule on a metal is assumed not to return. This method's transition states missed our check against measurements: r²SCAN+rVV10 put 18 of 19, mostly of small molecules on silicon and metals, lower against the gas than experiments do, and was off by 0.38 eV on average (76% of their mean size, or 3.7 decades in a rate at 250 °C), and rev-vdW-DF2 by 0.30 eV (59%). A second check judged r²SCAN+rVV10's mean errors by pass marks that we fixed beforehand. Its measurements are mostly of small molecules, and its desorptions mostly of weakly bound ones, near 200 K. The 55 free-energy barriers to desorption from metals were 22% off, mostly too high, which passes, but is no better than guessing one value for all (rev-vdW-DF2 was 30% off, mostly too low, and misses). Without Au and Ag r²SCAN+rVV10's error is 32%, which would miss. The 31 on bare oxides and graphite were 18% off, which passes (rev-vdW-DF2 was 29% off, and misses). The 20 prefactors of desorption were 1.5 decades off, mostly too high, which only just passes, but is no better than guessing one value for all. The 16 free-energy barriers to a first reaction on metals were 26% off, mostly too low, which misses (rev-vdW-DF2 was 26% off, mostly too low, and misses). The 14 free-energy barriers to a layer's decomposition on metals were 51% off, mostly too high, which misses, and is no better than guessing one value for all (rev-vdW-DF2 was 50% off, and misses). The worst was four times too high, in a perfect layer that left its fragments no free site, and 3 more layers gave no value. The 10 chances that a precursor reacts at a collision were 4.2 decades off, too high in 8, which misses, and is no better than guessing one value for all (rev-vdW-DF2 was 4.0 decades off, too high in 8, and misses). About half of those references are our estimates from the dose that saturates a face, whereas the calculation is for its best site. The 12 chances that H₂ or CH₄ reacts at a collision with a metal were 1.6 decades off, too high in 12, which passes (rev-vdW-DF2 was 1.0 decades off, too high in 10, and passes). The 43 full layers' densities were 27% off, which misses. On metals the outcome was right for 42 of 43 molecules that react on heating, and 18 of 27 that leave whole, which misses. Another 5 of its slowest cases hadn't ended. No rate was checked for a precursor of Mo, Ru or Hf, on a native oxide, or for any precursor on a layer. These are calculated steps on ideal slabs, and no forecast of whether or where a film grows, even where the methods agree. A rule that we built on such steps called 22 of 50 published cases of selective deposition rightly (44%), where always saying “no selectivity” gets 25."], "members": [{"member": "Cu₂O(100) with 5.6 bridging OH per nm² (a model of copper's native oxide)", "note": "C₂H₅O* → C₂H₄ + OH*.", "r²SCAN+rVV10": 2.42, "rev-vdW-DF2": 2.44, "optB88-vdW": 2.49, "HSE06-D3(BJ)": 3.1}, {"member": "a disordered RuO₂ layer on Ru(0001), with 3.8 OH per nm² (a model of ruthenium's native oxide)", "note": "C₂H₅O* → C₂H₄O + H*.", "r²SCAN+rVV10": 1.21, "rev-vdW-DF2": 1.2, "optB88-vdW": 1.25}, {"member": "amorphous Al₂O₃ with 7.2 OH per nm²", "note": "C₂H₅O* + H* → EtOH. In r²SCAN+rVV10 its products lie 0.61 eV above that top, which can matter more to its rate. The step C₂H₅O* + H* → EtOH uses up a cell's 2 remaining acidic H, so by itself it can take at most 2 of its 6 molecules, and only thins the layer. The layer is crowded, in that its weakest molecule gains 0.3 eV less than a lone one in r²SCAN+rVV10. Any one molecule's loss can relieve that, so a fast loss may only thin the layer.", "r²SCAN+rVV10": 0.31, "rev-vdW-DF2": 0.24, "optB88-vdW": 0.26, "HSE06-D3(BJ)": 0.34, "ωB97M-V": 0.38}, {"member": "amorphous HfO₂ with 6.7 OH per nm²", "note": "C₂H₅O* + H* → EtOH. In r²SCAN+rVV10 its products lie 0.57 eV above that top, which can matter more to its rate. The step C₂H₅O* + H* → EtOH uses up a cell's 1 remaining acidic H, so by itself it can take at most 1 of its 7 molecules, and only thins the layer.", "r²SCAN+rVV10": 0.56, "rev-vdW-DF2": 0.48, "optB88-vdW": 0.5, "HSE06-D3(BJ)": 0.57, "ωB97M-V": 0.62}, {"member": "amorphous MoO₃ with 4.1 OH per nm² (a model of molybdenum's native oxide)", "note": "C₂H₅O* → C₂H₄O + H*. Its top is no saddle, but a structure on the way that stands in for one, so it's rough. D3's coefficients for Mo switch near these structures, by a step of about 0.17 eV for each such atom, so HSE06-D3(BJ)'s values are less sure. The layer is crowded, in that its weakest molecule gains 0.3 eV less than a lone one in r²SCAN+rVV10. Any one molecule's loss can relieve that, so a fast loss may only thin the layer.", "r²SCAN+rVV10": 1.17, "rev-vdW-DF2": 1.07, "optB88-vdW": 1.09}, {"member": "amorphous SiO₂ with 4.1 OH per nm²", "note": "C₂H₅O* + H* → EtOH. Another proposed path, which might be lower, came to nothing in DFT. In r²SCAN+rVV10 its products lie 0.59 eV above that top, which can matter more to its rate. The step C₂H₅O* + H* → EtOH uses up a cell's 1 remaining acidic H, so by itself it can take at most 1 of its 5 molecules, and only thins the layer.", "r²SCAN+rVV10": 1.63, "rev-vdW-DF2": 1.51, "optB88-vdW": 1.58, "HSE06-D3(BJ)": 1.62, "ωB97M-V": 1.69}, {"member": "amorphous Ta₂O₅ with 4.7 OH per nm²", "note": "C₂H₅O* → C₂H₄ + O* + H*. The layer is crowded, in that its weakest molecule gains 0.4 eV less than a lone one in r²SCAN+rVV10. Any one molecule's loss can relieve that, so a fast loss may only thin the layer.", "r²SCAN+rVV10": 2.05, "rev-vdW-DF2": 1.97, "optB88-vdW": 1.98, "HSE06-D3(BJ)": 2.24, "ωB97M-V": 2.34}, {"member": "amorphous TiO₂ with 4.1 OH per nm²", "note": "C₂H₅O* → C₂H₄ + O* + H*. The layer is crowded, in that its weakest molecule gains 0.5 eV less than a lone one in r²SCAN+rVV10. Any one molecule's loss can relieve that, so a fast loss may only thin the layer.", "r²SCAN+rVV10": 1.59, "rev-vdW-DF2": 1.57, "optB88-vdW": 1.65, "HSE06-D3(BJ)": 1.6, "ωB97M-V": 1.75}, {"member": "amorphous WO₃ with 4.1 OH per nm² (a model of tungsten's native oxide)", "note": "C₂H₅O* + H* → EtOH. In r²SCAN+rVV10 its products lie 1.87 eV above that top, which can matter more to its rate. D3's coefficients for W switch near these structures, by a step of about 0.13 eV for each such atom, so HSE06-D3(BJ)'s values are less sure. The step C₂H₅O* + H* → EtOH uses up a cell's 1 remaining acidic H, so by itself it can take at most 1 of its 5 molecules, and only thins the layer. The layer is crowded, in that its weakest molecule gains 0.4 eV less than a lone one in r²SCAN+rVV10. Any one molecule's loss can relieve that, so a fast loss may only thin the layer. ", "r²SCAN+rVV10": 0.28, "rev-vdW-DF2": 0.23, "optB88-vdW": 0.25, "HSE06-D3(BJ)": 0.3, "ωB97M-V": 0.37}, {"member": "bare C54-TiSi₂(001)", "note": "C₂H₅O* → C₂H₄ + OH*. The layer is crowded, in that its weakest molecule gains 1.0 eV less than a lone one in r²SCAN+rVV10. Any one molecule's loss can relieve that, so a fast loss may only thin the layer. In C₂H₅O* → C₂H₅* + O* nothing was followed to the gas. Its products were reached by no joined path, and may still lie far above their lowest places. So the molecule may decompose nearly as fast as it crosses that top. ", "r²SCAN+rVV10": 1.69, "rev-vdW-DF2": 1.65, "optB88-vdW": 1.67}, {"member": "bare Co(0001)", "note": "C₂H₅O* → C₂H₄O + H*. In r²SCAN+rVV10 its products lie 0.39 eV above that top, which can matter more to its rate. Its cell is the wider one. The layer is crowded, in that its weakest molecule gains 0.6 eV less than a lone one in r²SCAN+rVV10. Any one molecule's loss can relieve that, so a fast loss may only thin the layer. In C₂H₅O* → C₂H₅* + O* nothing was followed to the gas. Its products lie where the path ended, which may be far above their lowest places. So the molecule may decompose nearly as fast as it crosses that top.", "r²SCAN+rVV10": 0.97, "rev-vdW-DF2": 0.96, "optB88-vdW": 1.08}, {"member": "bare Cu(111)", "note": "C₂H₅O* → C₂H₄O + H*. Its cell is the wider one. In C₂H₅O* → C₂H₅* + O* nothing was followed to the gas. Its products lie where the path ended, which may be far above their lowest places. So the molecule may decompose nearly as fast as it crosses that top.", "r²SCAN+rVV10": 1.1, "rev-vdW-DF2": 1.02, "optB88-vdW": 1.06}, {"member": "bare Mo(110)", "note": "C₂H₅O* → C₂H₅* + O*. Another reaction is quicker, but mostly turns back (C₂H₅O* → C₂H₄O + H*). Its cell is the wider one. The layer is crowded, in that its weakest molecule gains 1.0 eV less than a lone one in r²SCAN+rVV10. Any one molecule's loss can relieve that, so a fast loss may only thin the layer. In C₂H₅O* → C₂H₅* + O* nothing was followed to the gas. Its products were reached by no joined path, and may still lie far above their lowest places. So the molecule may decompose nearly as fast as it crosses that top.", "r²SCAN+rVV10": 0.97, "rev-vdW-DF2": 0.91, "optB88-vdW": 0.9}, {"member": "bare Pt(111)", "note": "C₂H₅O* → C₂H₄O + H*. In r²SCAN+rVV10 its products lie 0.47 eV above that top, which can matter more to its rate. Its cell is the wider one. The layer is crowded, in that its weakest molecule gains up to 0.3 eV less than a lone one in r²SCAN+rVV10. Any one molecule's loss can relieve that, so a fast loss may only thin the layer.", "r²SCAN+rVV10": 1.02, "rev-vdW-DF2": 0.94, "optB88-vdW": 0.95}, {"member": "bare Ru(0001)", "note": "C₂H₅O* → C₂H₄O + H*. In r²SCAN+rVV10 its products lie 0.72 eV above that top, which can matter more to its rate. Its cell is the wider one. The layer is crowded, in that its weakest molecule gains 0.6 eV less than a lone one in r²SCAN+rVV10. Any one molecule's loss can relieve that, so a fast loss may only thin the layer. In C₂H₅O* → C₂H₅* + O* nothing was followed to the gas. Its products were reached by no joined path, and may still lie far above their lowest places. So the molecule may decompose nearly as fast as it crosses that top.", "r²SCAN+rVV10": 0.62, "rev-vdW-DF2": 0.59, "optB88-vdW": 0.67}, {"member": "bare TiN(100)", "note": "C₂H₅O* → C₂H₅* + O*. Its cell is the wider one. In C₂H₅O* → C₂H₅* + O* nothing was followed to the gas. Its products lie where the path ended, which may be far above their lowest places. So the molecule may decompose nearly as fast as it crosses that top.", "r²SCAN+rVV10": 1.98, "rev-vdW-DF2": 2.0, "optB88-vdW": 1.9}, {"member": "bare W(110)", "note": "C₂H₅O* → C₂H₅* + O*. Its cell is the wider one. The layer is crowded, in that its weakest molecule gains 1.1 eV less than a lone one in r²SCAN+rVV10. Any one molecule's loss can relieve that, so a fast loss may only thin the layer. In C₂H₅O* → C₂H₅* + O* nothing was followed to the gas. Its products lie where the path ended, which may be far above their lowest places. So the molecule may decompose nearly as fast as it crosses that top.", "r²SCAN+rVV10": 0.79, "rev-vdW-DF2": 0.81, "optB88-vdW": 0.82}, {"member": "bare cubic TaN(100), distorted", "note": "C₂H₅O* → C₂H₄ + OH*. Its saddle is DFT's version of a proposed path's top, and wasn't joined to the reactants and the product, so a higher one may lie on the way. Another reaction is quicker, but mostly turns back (C₂H₅O* → C₂H₄O + H*). The layer is crowded, in that its weakest molecule gains 0.7 eV less than a lone one in r²SCAN+rVV10. Any one molecule's loss can relieve that, so a fast loss may only thin the layer. In C₂H₅O* → C₂H₅* + O* nothing was followed to the gas. Its products were reached by no joined path, and may still lie far above their lowest places. So the molecule may decompose nearly as fast as it crosses that top. In the products of C₂H₅O* → C₂H₅* + O* one of the face's Ta atoms has moved 2.7 Å from its site, which their energy includes. Our TaN(100) has only three planes, which may be too few. ", "rev-vdW-DF2": 1.53, "optB88-vdW": 1.45}, {"member": "hydroxylated monoclinic ZrO₂(-111), with 4.5 bridging OH per nm²", "note": "C₂H₅O* → C₂H₄ + O* + H*.", "r²SCAN+rVV10": 1.68, "rev-vdW-DF2": 1.68, "optB88-vdW": 1.7, "HSE06-D3(BJ)": 1.68, "ωB97M-V": 1.76}, {"member": "wurtzite CoO(0001) with 5.7 bridging OH per nm² (a model of cobalt's native oxide)", "note": "C₂H₅O* → C₂H₄O + H*. Its top has no imaginary vibration among the atoms that were moved, so it's very flat, or needs more of the face to move. In r²SCAN+rVV10 its products lie 0.79 eV above that top, which can matter more to its rate. The layer is crowded, in that its weakest molecule gains up to 0.3 eV less than a lone one in r²SCAN+rVV10. Any one molecule's loss can relieve that, so a fast loss may only thin the layer. On the cobalt oxide, rev-vdW-DF2 and optB88-vdW nearly close the slab's gap (to 0.1 and 0.2 eV, against 0.9 in r²SCAN+rVV10 and 2.6 in HSE06-D3(BJ)), so their values there deserve less trust. For two layers' loss by heat they put the products 0.4 to 1.1 eV (18 to 36%) below r²SCAN+rVV10's, where HSE06-D3(BJ) put them 0.3 eV above.", "r²SCAN+rVV10": 1.46, "rev-vdW-DF2": 1.45, "optB88-vdW": 1.38, "HSE06-D3(BJ)": 1.47}]}, {"quantity": "the fastest reaction's effective free-energy barrier G at 250 °C, in eV, such that its rate for a site is (kT/h) exp(−G/kT)", "methods_and_checks": ["Each member is the first loss from one small, full layer, of a molecule from its better-held half (or of the nearest pairs, for a disulfide). A molecule's going back as it came is left out of the losses by heat. Which sorts were searched depends on what lies near those molecules, such as a proton of the face's, so a difference between members may be their packings' doing. A lower path, or another reaction altogether, may exist. Plane-wave PAW DFT on slabs in the DFT code. Learned potentials proposed the structures, r²SCAN+rVV10 converged them, and any other method is a single point on those. Energies have no zero-point terms. The fastest of the searched reactions is taken for each member, by transition-state theory at 250 °C and 10 Pa, so its sort can change along the series. No rate can exceed the gas's collisions with a site. A star marks what is bound to the surface, and an amorphous face is one small patch, whose sites may not be typical. A product can fall back until its by-product leaves, or until a further step uses it up, which is assumed to take a second. An H atom that splits off an arriving molecule on a metal is assumed not to return. This method's transition states missed our check against measurements: r²SCAN+rVV10 put 18 of 19, mostly of small molecules on silicon and metals, lower against the gas than experiments do, and was off by 0.38 eV on average (76% of their mean size, or 3.7 decades in a rate at 250 °C), and rev-vdW-DF2 by 0.30 eV (59%). A second check judged r²SCAN+rVV10's mean errors by pass marks that we fixed beforehand. Its measurements are mostly of small molecules, and its desorptions mostly of weakly bound ones, near 200 K. The 55 free-energy barriers to desorption from metals were 22% off, mostly too high, which passes, but is no better than guessing one value for all (rev-vdW-DF2 was 30% off, mostly too low, and misses). Without Au and Ag r²SCAN+rVV10's error is 32%, which would miss. The 31 on bare oxides and graphite were 18% off, which passes (rev-vdW-DF2 was 29% off, and misses). The 20 prefactors of desorption were 1.5 decades off, mostly too high, which only just passes, but is no better than guessing one value for all. The 16 free-energy barriers to a first reaction on metals were 26% off, mostly too low, which misses (rev-vdW-DF2 was 26% off, mostly too low, and misses). The 14 free-energy barriers to a layer's decomposition on metals were 51% off, mostly too high, which misses, and is no better than guessing one value for all (rev-vdW-DF2 was 50% off, and misses). The worst was four times too high, in a perfect layer that left its fragments no free site, and 3 more layers gave no value. The 10 chances that a precursor reacts at a collision were 4.2 decades off, too high in 8, which misses, and is no better than guessing one value for all (rev-vdW-DF2 was 4.0 decades off, too high in 8, and misses). About half of those references are our estimates from the dose that saturates a face, whereas the calculation is for its best site. The 12 chances that H₂ or CH₄ reacts at a collision with a metal were 1.6 decades off, too high in 12, which passes (rev-vdW-DF2 was 1.0 decades off, too high in 10, and passes). The 43 full layers' densities were 27% off, which misses. On metals the outcome was right for 42 of 43 molecules that react on heating, and 18 of 27 that leave whole, which misses. Another 5 of its slowest cases hadn't ended. No rate was checked for a precursor of Mo, Ru or Hf, on a native oxide, or for any precursor on a layer. These are calculated steps on ideal slabs, and no forecast of whether or where a film grows, even where the methods agree. A rule that we built on such steps called 22 of 50 published cases of selective deposition rightly (44%), where always saying “no selectivity” gets 25."], "members": [{"member": "Cu₂O(100) with 5.6 bridging OH per nm² (a model of copper's native oxide)", "note": "C₂H₅O* → C₂H₄ + OH*. In r²SCAN+rVV10 that rate is 10^-8.3 s⁻¹.", "r²SCAN+rVV10": 2.22, "rev-vdW-DF2": 2.24, "optB88-vdW": 2.29, "HSE06-D3(BJ)": 2.9}, {"member": "a disordered RuO₂ layer on Ru(0001), with 3.8 OH per nm² (a model of ruthenium's native oxide)", "note": "C₂H₅O* → C₂H₄O + H*. In r²SCAN+rVV10 that rate is 10^2.9 s⁻¹.", "r²SCAN+rVV10": 1.06, "rev-vdW-DF2": 1.04, "optB88-vdW": 1.09}, {"member": "amorphous Al₂O₃ with 7.2 OH per nm²", "note": "C₂H₅O* + H* → EtOH. In r²SCAN+rVV10 its products lie 0.61 eV above that top, which can matter more to its rate. In r²SCAN+rVV10 that rate is 10^9.1 s⁻¹. The step C₂H₅O* + H* → EtOH uses up a cell's 2 remaining acidic H, so by itself it can take at most 2 of its 6 molecules, and only thins the layer. The layer is crowded, in that its weakest molecule gains 0.3 eV less than a lone one in r²SCAN+rVV10. Any one molecule's loss can relieve that, so a fast loss may only thin the layer.", "r²SCAN+rVV10": 0.41, "rev-vdW-DF2": 0.26, "optB88-vdW": 0.38, "HSE06-D3(BJ)": 0.42, "ωB97M-V": 0.41}, {"member": "amorphous HfO₂ with 6.7 OH per nm²", "note": "C₂H₅O* + H* → EtOH. In r²SCAN+rVV10 its products lie 0.57 eV above that top, which can matter more to its rate. In r²SCAN+rVV10 that rate is 10^8.0 s⁻¹. The step C₂H₅O* + H* → EtOH uses up a cell's 1 remaining acidic H, so by itself it can take at most 1 of its 7 molecules, and only thins the layer.", "r²SCAN+rVV10": 0.52, "rev-vdW-DF2": 0.35, "optB88-vdW": 0.43, "HSE06-D3(BJ)": 0.48, "ωB97M-V": 0.53}, {"member": "amorphous MoO₃ with 4.1 OH per nm² (a model of molybdenum's native oxide)", "note": "C₂H₅O* → C₂H₄O + H*. Its top is no saddle, but a structure on the way that stands in for one, so it's rough. In r²SCAN+rVV10 that rate is 10^2.2 s⁻¹. D3's coefficients for Mo switch near these structures, by a step of about 0.17 eV for each such atom, so HSE06-D3(BJ)'s values are less sure. The layer is crowded, in that its weakest molecule gains 0.3 eV less than a lone one in r²SCAN+rVV10. Any one molecule's loss can relieve that, so a fast loss may only thin the layer.", "r²SCAN+rVV10": 1.12, "rev-vdW-DF2": 1.02, "optB88-vdW": 1.05, "HSE06-D3(BJ)": 1.13}, {"member": "amorphous SiO₂ with 4.1 OH per nm²", "note": "C₂H₅O* + H* → EtOH. Another proposed path, which might be lower, came to nothing in DFT. In r²SCAN+rVV10 its products lie 0.59 eV above that top, which can matter more to its rate. In r²SCAN+rVV10 that rate is 10^-3.4 s⁻¹. The step C₂H₅O* + H* → EtOH uses up a cell's 1 remaining acidic H, so by itself it can take at most 1 of its 5 molecules, and only thins the layer.", "r²SCAN+rVV10": 1.71, "rev-vdW-DF2": 1.54, "optB88-vdW": 1.7, "HSE06-D3(BJ)": 1.64, "ωB97M-V": 1.73}, {"member": "amorphous Ta₂O₅ with 4.7 OH per nm²", "note": "C₂H₅O* → C₂H₄ + O* + H*. In r²SCAN+rVV10 that rate is 10^-5.6 s⁻¹. The layer is crowded, in that its weakest molecule gains 0.4 eV less than a lone one in r²SCAN+rVV10. Any one molecule's loss can relieve that, so a fast loss may only thin the layer.", "r²SCAN+rVV10": 1.93, "rev-vdW-DF2": 1.85, "optB88-vdW": 1.87, "HSE06-D3(BJ)": 2.12, "ωB97M-V": 2.23}, {"member": "amorphous TiO₂ with 4.1 OH per nm²", "note": "C₂H₅O* → C₂H₄ + O* + H*. In r²SCAN+rVV10 that rate is 10^-1.8 s⁻¹. The layer is crowded, in that its weakest molecule gains 0.5 eV less than a lone one in r²SCAN+rVV10. Any one molecule's loss can relieve that, so a fast loss may only thin the layer.", "r²SCAN+rVV10": 1.54, "rev-vdW-DF2": 1.52, "optB88-vdW": 1.6, "HSE06-D3(BJ)": 1.55, "ωB97M-V": 1.7}, {"member": "amorphous WO₃ with 4.1 OH per nm² (a model of tungsten's native oxide)", "note": "C₂H₅O* + H* → EtOH. In r²SCAN+rVV10 its products lie 1.87 eV above that top, which can matter more to its rate. In r²SCAN+rVV10 that rate is 10^-1.3 s⁻¹. D3's coefficients for W switch near these structures, by a step of about 0.13 eV for each such atom, so HSE06-D3(BJ)'s values are less sure. The step C₂H₅O* + H* → EtOH uses up a cell's 1 remaining acidic H, so by itself it can take at most 1 of its 5 molecules, and only thins the layer. The layer is crowded, in that its weakest molecule gains 0.4 eV less than a lone one in r²SCAN+rVV10. Any one molecule's loss can relieve that, so a fast loss may only thin the layer. ", "r²SCAN+rVV10": 1.49, "rev-vdW-DF2": 1.28, "optB88-vdW": 1.5, "HSE06-D3(BJ)": 1.37, "ωB97M-V": 1.54}, {"member": "bare C54-TiSi₂(001)", "note": "C₂H₅O* → C₂H₄ + OH*. In r²SCAN+rVV10 that rate is 10^-1.4 s⁻¹. The layer is crowded, in that its weakest molecule gains 1.0 eV less than a lone one in r²SCAN+rVV10. Any one molecule's loss can relieve that, so a fast loss may only thin the layer. In C₂H₅O* → C₂H₅* + O* nothing was followed to the gas. Its products were reached by no joined path, and may still lie far above their lowest places. So the molecule may decompose nearly as fast as it crosses that top. ", "r²SCAN+rVV10": 1.49, "rev-vdW-DF2": 1.45, "optB88-vdW": 1.47}, {"member": "bare Co(0001)", "note": "C₂H₅O* → C₂H₄O + H*. In r²SCAN+rVV10 its products lie 0.39 eV above that top, which can matter more to its rate. In r²SCAN+rVV10 that rate is 10^5.1 s⁻¹. Its cell is the wider one. The layer is crowded, in that its weakest molecule gains 0.6 eV less than a lone one in r²SCAN+rVV10. Any one molecule's loss can relieve that, so a fast loss may only thin the layer. In C₂H₅O* → C₂H₅* + O* nothing was followed to the gas. Its products lie where the path ended, which may be far above their lowest places. So the molecule may decompose nearly as fast as it crosses that top.", "r²SCAN+rVV10": 0.82, "rev-vdW-DF2": 0.81, "optB88-vdW": 0.92}, {"member": "bare Cu(111)", "note": "C₂H₅O* → C₂H₄O + H*. In r²SCAN+rVV10 that rate is 10^4.9 s⁻¹. Its cell is the wider one. In C₂H₅O* → C₂H₅* + O* nothing was followed to the gas. Its products lie where the path ended, which may be far above their lowest places. So the molecule may decompose nearly as fast as it crosses that top.", "r²SCAN+rVV10": 0.85, "rev-vdW-DF2": 0.77, "optB88-vdW": 0.81}, {"member": "bare Mo(110)", "note": "C₂H₅O* → C₂H₅* + O*. Another reaction is quicker, but mostly turns back (C₂H₅O* → C₂H₄O + H*). In r²SCAN+rVV10 that rate is 10^4.6 s⁻¹. Its cell is the wider one. The layer is crowded, in that its weakest molecule gains 1.0 eV less than a lone one in r²SCAN+rVV10. Any one molecule's loss can relieve that, so a fast loss may only thin the layer. In C₂H₅O* → C₂H₅* + O* nothing was followed to the gas. Its products were reached by no joined path, and may still lie far above their lowest places. So the molecule may decompose nearly as fast as it crosses that top.", "r²SCAN+rVV10": 0.87, "rev-vdW-DF2": 0.81, "optB88-vdW": 0.8}, {"member": "bare Pt(111)", "note": "C₂H₅O* → C₂H₄O + H*. In r²SCAN+rVV10 its products lie 0.47 eV above that top, which can matter more to its rate. In r²SCAN+rVV10 that rate is 10^4.5 s⁻¹. Its cell is the wider one. The layer is crowded, in that its weakest molecule gains up to 0.3 eV less than a lone one in r²SCAN+rVV10. Any one molecule's loss can relieve that, so a fast loss may only thin the layer.", "r²SCAN+rVV10": 0.89, "rev-vdW-DF2": 0.76, "optB88-vdW": 0.81}, {"member": "bare Ru(0001)", "note": "C₂H₅O* → C₂H₄O + H*. In r²SCAN+rVV10 its products lie 0.72 eV above that top, which can matter more to its rate. In r²SCAN+rVV10 that rate is 10^6.1 s⁻¹. Its cell is the wider one. The layer is crowded, in that its weakest molecule gains 0.6 eV less than a lone one in r²SCAN+rVV10. Any one molecule's loss can relieve that, so a fast loss may only thin the layer. In C₂H₅O* → C₂H₅* + O* nothing was followed to the gas. Its products were reached by no joined path, and may still lie far above their lowest places. So the molecule may decompose nearly as fast as it crosses that top.", "r²SCAN+rVV10": 0.72, "rev-vdW-DF2": 0.52, "optB88-vdW": 0.6}, {"member": "bare TiN(100)", "note": "C₂H₅O* → C₂H₅* + O*. In r²SCAN+rVV10 that rate is 10^-5.6 s⁻¹. By r²SCAN+rVV10 at 250 °C its product mostly falls back, so its rate rests on the assumed further step, and would be higher if that is quicker, as when its parts move apart on the metal or one of them desorbs. Its cell is the wider one. In C₂H₅O* → C₂H₅* + O* nothing was followed to the gas. Its products lie where the path ended, which may be far above their lowest places. So the molecule may decompose nearly as fast as it crosses that top.", "r²SCAN+rVV10": 1.94, "rev-vdW-DF2": 2.18, "optB88-vdW": 2.05}, {"member": "bare W(110)", "note": "C₂H₅O* → C₂H₅* + O*. In r²SCAN+rVV10 that rate is 10^6.3 s⁻¹. Its cell is the wider one. The layer is crowded, in that its weakest molecule gains 1.1 eV less than a lone one in r²SCAN+rVV10. Any one molecule's loss can relieve that, so a fast loss may only thin the layer. In C₂H₅O* → C₂H₅* + O* nothing was followed to the gas. Its products lie where the path ended, which may be far above their lowest places. So the molecule may decompose nearly as fast as it crosses that top.", "r²SCAN+rVV10": 0.7, "rev-vdW-DF2": 0.72, "optB88-vdW": 0.73}, {"member": "bare cubic TaN(100), distorted", "note": "C₂H₅O* → C₂H₄ + OH*. Its saddle is DFT's version of a proposed path's top, and wasn't joined to the reactants and the product, so a higher one may lie on the way. Another reaction is quicker, but mostly turns back (C₂H₅O* → C₂H₄O + H*). In r²SCAN+rVV10 that rate is 10^1.6 s⁻¹. The layer is crowded, in that its weakest molecule gains 0.7 eV less than a lone one in r²SCAN+rVV10. Any one molecule's loss can relieve that, so a fast loss may only thin the layer. In C₂H₅O* → C₂H₅* + O* nothing was followed to the gas. Its products were reached by no joined path, and may still lie far above their lowest places. So the molecule may decompose nearly as fast as it crosses that top. In the products of C₂H₅O* → C₂H₅* + O* one of the face's Ta atoms has moved 2.7 Å from its site, which their energy includes. Our TaN(100) has only three planes, which may be too few. ", "rev-vdW-DF2": 1.16, "optB88-vdW": 1.08}, {"member": "hydroxylated monoclinic ZrO₂(-111), with 4.5 bridging OH per nm²", "note": "C₂H₅O* → C₂H₄ + O* + H*. In r²SCAN+rVV10 that rate is 10^-3.0 s⁻¹.", "r²SCAN+rVV10": 1.67, "rev-vdW-DF2": 1.67, "optB88-vdW": 1.69, "HSE06-D3(BJ)": 1.67, "ωB97M-V": 1.75}, {"member": "wurtzite CoO(0001) with 5.7 bridging OH per nm² (a model of cobalt's native oxide)", "note": "C₂H₅O* → C₂H₄O + H*. Its top has no imaginary vibration among the atoms that were moved, so it's very flat, or needs more of the face to move. In r²SCAN+rVV10 its products lie 0.79 eV above that top, which can matter more to its rate. In r²SCAN+rVV10 that rate is 10^-0.9 s⁻¹. The layer is crowded, in that its weakest molecule gains up to 0.3 eV less than a lone one in r²SCAN+rVV10. Any one molecule's loss can relieve that, so a fast loss may only thin the layer. On the cobalt oxide, rev-vdW-DF2 and optB88-vdW nearly close the slab's gap (to 0.1 and 0.2 eV, against 0.9 in r²SCAN+rVV10 and 2.6 in HSE06-D3(BJ)), so their values there deserve less trust. For two layers' loss by heat they put the products 0.4 to 1.1 eV (18 to 36%) below r²SCAN+rVV10's, where HSE06-D3(BJ) put them 0.3 eV above.", "r²SCAN+rVV10": 1.45, "rev-vdW-DF2": 1.36, "optB88-vdW": 1.29, "HSE06-D3(BJ)": 1.49}]}]}